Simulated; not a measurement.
{"series": "Responses to fields and strains: AlN with n Zn on cation sites and n Zr on cation sites, in a cell of 48 formula units, as a film at +3% strain", "what_changes": "the number n", "about": "These values are gathered from the members' own records, and the series may have further members that aren't given here. A pair of members is compared in the methods that have both. The methods disagree on it if two put it in opposite orders, each by more than any stated margin, and it's otherwise too close to tell if one is within that margin. Signs are counted likewise. A percentage is null where the mean size is within the margin. Agreement between methods doesn't show that they're right.", "quantities": [{"quantity": "the wurtzite phase's static permittivity along c", "methods_and_checks": ["DFT, for one domain at 0 K, from structures that the learned potential PET-MAD proposed. Each functional has its own relaxations. Against measurements, the static permittivity of stress-free cells in r²SCAN+rVV10 had errors of −35 to +15% (9 values) in AlN and its alloys."], "members": [{"member": "n = 0 (Al48N48)", "r²SCAN+rVV10": 9.77, "r²SCAN": 9.76, "PBEsol": 10.56, "LDA": 10.27}, {"member": "n = 4 (Al40Zn4Zr4N48)", "r²SCAN+rVV10": 12.76, "r²SCAN": 12.77, "PBEsol": 13.92, "LDA": 13.56}, {"member": "n = 8 (Al32Zn8Zr8N48)", "r²SCAN+rVV10": 15.68, "r²SCAN": 15.71, "PBEsol": 17.16, "LDA": 16.68}], "agreement": {"margin": 0.05, "all methods": {"on_each_member's_sign": {"agree": 3, "disagree": 0}, "on_each_pair's_order": {"agree": 3, "disagree": 0}}, "r²SCAN against r²SCAN+rVV10": {"on_each_member's_sign": {"agree": 3, "disagree": 0}, "on_each_pair's_order": {"agree": 3, "disagree": 0}, "mean_difference": 0.01, "mean_absolute_difference_as_percent_of_the_mean_size": 0.1, "mean_absolute_difference_in_changes_between_members_as_percent_of_their_mean_size": 0.7}, "PBEsol against r²SCAN+rVV10": {"on_each_member's_sign": {"agree": 3, "disagree": 0}, "on_each_pair's_order": {"agree": 3, "disagree": 0}, "mean_difference": 1.14, "mean_absolute_difference_as_percent_of_the_mean_size": 9.0, "mean_absolute_difference_in_changes_between_members_as_percent_of_their_mean_size": 11.7}, "LDA against r²SCAN+rVV10": {"on_each_member's_sign": {"agree": 3, "disagree": 0}, "on_each_pair's_order": {"agree": 3, "disagree": 0}, "mean_difference": 0.767, "mean_absolute_difference_as_percent_of_the_mean_size": 6.0, "mean_absolute_difference_in_changes_between_members_as_percent_of_their_mean_size": 8.5}}}, {"quantity": "the wurtzite phase's e33, in C/m²", "methods_and_checks": ["DFT, for one domain at 0 K, from structures that the learned potential PET-MAD proposed. Each functional has its own relaxations. Against measurements, the constants e of stress-free cells in r²SCAN+rVV10 had errors of −13 to +24% (14 values) in AlN and its alloys."], "members": [{"member": "n = 0 (Al48N48)", "r²SCAN+rVV10": 2.13, "r²SCAN": 2.08, "PBEsol": 2.25, "LDA": 2.32}, {"member": "n = 4 (Al40Zn4Zr4N48)", "r²SCAN+rVV10": 2.53, "r²SCAN": 2.44, "PBEsol": 2.72, "LDA": 2.82}, {"member": "n = 8 (Al32Zn8Zr8N48)", "r²SCAN+rVV10": 2.92, "r²SCAN": 2.85, "PBEsol": 3.14, "LDA": 3.2}], "agreement": {"margin": 0.015, "all methods": {"on_each_member's_sign": {"agree": 3, "disagree": 0}, "on_each_pair's_order": {"agree": 3, "disagree": 0}}, "r²SCAN against r²SCAN+rVV10": {"on_each_member's_sign": {"agree": 3, "disagree": 0}, "on_each_pair's_order": {"agree": 3, "disagree": 0}, "mean_difference": -0.07, "mean_absolute_difference_as_percent_of_the_mean_size": 2.8, "mean_absolute_difference_in_changes_between_members_as_percent_of_their_mean_size": 5.1}, "PBEsol against r²SCAN+rVV10": {"on_each_member's_sign": {"agree": 3, "disagree": 0}, "on_each_pair's_order": {"agree": 3, "disagree": 0}, "mean_difference": 0.177, "mean_absolute_difference_as_percent_of_the_mean_size": 7.0, "mean_absolute_difference_in_changes_between_members_as_percent_of_their_mean_size": 12.7}, "LDA against r²SCAN+rVV10": {"on_each_member's_sign": {"agree": 3, "disagree": 0}, "on_each_pair's_order": {"agree": 3, "disagree": 0}, "mean_difference": 0.253, "mean_absolute_difference_as_percent_of_the_mean_size": 10.0, "mean_absolute_difference_in_changes_between_members_as_percent_of_their_mean_size": 12.7}}}, {"quantity": "the wurtzite phase's d33 with its plane clamped, in pm/V", "methods_and_checks": ["DFT, for one domain at 0 K, from structures that the learned potential PET-MAD proposed. Each functional has its own relaxations. Against measurements, the constants d of stress-free cells in r²SCAN+rVV10 had errors of −22 to +28% (9 values) in AlN and its alloys."], "members": [{"member": "n = 0 (Al48N48)", "r²SCAN+rVV10": 7.27, "r²SCAN": 7.08, "PBEsol": 8.55, "LDA": 8.44}, {"member": "n = 4 (Al40Zn4Zr4N48)", "r²SCAN+rVV10": 10.55, "r²SCAN": 10.09, "PBEsol": 12.76, "LDA": 12.74}, {"member": "n = 8 (Al32Zn8Zr8N48)", "r²SCAN+rVV10": 14.26, "r²SCAN": 13.89, "PBEsol": 17.14, "LDA": 16.46}], "agreement": {"margin": 0.05, "all methods": {"on_each_member's_sign": {"agree": 3, "disagree": 0}, "on_each_pair's_order": {"agree": 3, "disagree": 0}}, "r²SCAN against r²SCAN+rVV10": {"on_each_member's_sign": {"agree": 3, "disagree": 0}, "on_each_pair's_order": {"agree": 3, "disagree": 0}, "mean_difference": -0.34, "mean_absolute_difference_as_percent_of_the_mean_size": 3.2, "mean_absolute_difference_in_changes_between_members_as_percent_of_their_mean_size": 3.9}, "PBEsol against r²SCAN+rVV10": {"on_each_member's_sign": {"agree": 3, "disagree": 0}, "on_each_pair's_order": {"agree": 3, "disagree": 0}, "mean_difference": 2.12, "mean_absolute_difference_as_percent_of_the_mean_size": 19.9, "mean_absolute_difference_in_changes_between_members_as_percent_of_their_mean_size": 22.9}, "LDA against r²SCAN+rVV10": {"on_each_member's_sign": {"agree": 3, "disagree": 0}, "on_each_pair's_order": {"agree": 3, "disagree": 0}, "mean_difference": 1.85, "mean_absolute_difference_as_percent_of_the_mean_size": 17.3, "mean_absolute_difference_in_changes_between_members_as_percent_of_their_mean_size": 14.7}}}, {"quantity": "the wurtzite phase's thickness coupling kt², in %", "methods_and_checks": ["DFT, for one domain at 0 K, from structures that the learned potential PET-MAD proposed. Each functional has its own relaxations. Against measurements, the coupling of stress-free cells in r²SCAN+rVV10 had errors of −4 to +94% (7 values) in AlN and its alloys."], "members": [{"member": "n = 0 (Al48N48)", "r²SCAN+rVV10": 15.2, "r²SCAN": 14.6, "PBEsol": 17.1, "LDA": 17.7}, {"member": "n = 4 (Al40Zn4Zr4N48)", "r²SCAN+rVV10": 19.1, "r²SCAN": 17.9, "PBEsol": 22.0, "LDA": 23.0}, {"member": "n = 8 (Al32Zn8Zr8N48)", "r²SCAN+rVV10": 23.1, "r²SCAN": 22.1, "PBEsol": 26.1, "LDA": 26.3}], "agreement": {"margin": 0.15, "all methods": {"on_each_member's_sign": {"agree": 3, "disagree": 0}, "on_each_pair's_order": {"agree": 3, "disagree": 0}}, "r²SCAN against r²SCAN+rVV10": {"on_each_member's_sign": {"agree": 3, "disagree": 0}, "on_each_pair's_order": {"agree": 3, "disagree": 0}, "mean_difference": -0.933, "mean_absolute_difference_as_percent_of_the_mean_size": 4.9, "mean_absolute_difference_in_changes_between_members_as_percent_of_their_mean_size": 7.6}, "PBEsol against r²SCAN+rVV10": {"on_each_member's_sign": {"agree": 3, "disagree": 0}, "on_each_pair's_order": {"agree": 3, "disagree": 0}, "mean_difference": 2.6, "mean_absolute_difference_as_percent_of_the_mean_size": 13.6, "mean_absolute_difference_in_changes_between_members_as_percent_of_their_mean_size": 13.9}, "LDA against r²SCAN+rVV10": {"on_each_member's_sign": {"agree": 3, "disagree": 0}, "on_each_pair's_order": {"agree": 3, "disagree": 0}, "mean_difference": 3.2, "mean_absolute_difference_as_percent_of_the_mean_size": 16.7, "mean_absolute_difference_in_changes_between_members_as_percent_of_their_mean_size": 17.7}}}, {"quantity": "the wurtzite phase's C33, in GPa", "methods_and_checks": ["DFT, for one domain at 0 K, from structures that the learned potential PET-MAD proposed. Each functional has its own relaxations. Against measurements, the stiffness of stress-free cells in r²SCAN+rVV10 had errors of −16 to +14% (19 values) in AlN and its alloys."], "members": [{"member": "n = 0 (Al48N48)", "r²SCAN+rVV10": 293.0, "r²SCAN": 294.0, "PBEsol": 264.0, "LDA": 275.0}, {"member": "n = 4 (Al40Zn4Zr4N48)", "r²SCAN+rVV10": 240.0, "r²SCAN": 242.0, "PBEsol": 213.0, "LDA": 221.0}, {"member": "n = 8 (Al32Zn8Zr8N48)", "r²SCAN+rVV10": 205.0, "r²SCAN": 205.0, "PBEsol": 183.0, "LDA": 194.0}], "agreement": {"margin": 1.5, "all methods": {"on_each_member's_sign": {"agree": 3, "disagree": 0}, "on_each_pair's_order": {"agree": 3, "disagree": 0}}, "r²SCAN against r²SCAN+rVV10": {"on_each_member's_sign": {"agree": 3, "disagree": 0}, "on_each_pair's_order": {"agree": 3, "disagree": 0}, "mean_difference": 1.0, "mean_absolute_difference_as_percent_of_the_mean_size": 0.4, "mean_absolute_difference_in_changes_between_members_as_percent_of_their_mean_size": 2.3}, "PBEsol against r²SCAN+rVV10": {"on_each_member's_sign": {"agree": 3, "disagree": 0}, "on_each_pair's_order": {"agree": 3, "disagree": 0}, "mean_difference": -26.0, "mean_absolute_difference_as_percent_of_the_mean_size": 10.6, "mean_absolute_difference_in_changes_between_members_as_percent_of_their_mean_size": 8.0}, "LDA against r²SCAN+rVV10": {"on_each_member's_sign": {"agree": 3, "disagree": 0}, "on_each_pair's_order": {"agree": 3, "disagree": 0}, "mean_difference": -16.0, "mean_absolute_difference_as_percent_of_the_mean_size": 6.5, "mean_absolute_difference_in_changes_between_members_as_percent_of_their_mean_size": 9.1}}}]}